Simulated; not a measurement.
{"material": "amorphous Mg₀.₇Hf₀.₃O₁.₃ on 4H-SiC", "family": "amorphous insulators on GaN and silicon carbide", "design": {"channel": "4H-SiC", "host": "Mg", "guest": "Hf", "share": 0.3, "nitrogen": 0}, "what": "one periodic stack of amorphous Mg₀.₇Hf₀.₃O₁.₃ and 4H-SiC(0001), with two interfaces", "formula": "Hf14Mg33C120H24O73Si120", "method": "Quenched from the melt with the learned potential PET-MAD, and partly relaxed in r²SCAN with the channel's inner planes held. The barriers use this stack's line-up, HSE06 edges for the channel, and dielectric-dependent PBE0 edges for the vibrating glass. The channel is two mirrored halves, whose backs are capped with hydrogen and face each other across a gap.", "check_against_measurements": {"summary": "Barriers for holes were compared with 18 photoemission values from three groups, mostly of simple oxides on GaN. A change of insulator within one group's values was 0.63 eV off, against 1.03 eV for predicting no change, but among the metal oxides alone it was hardly better than predicting no change. Barriers for electrons failed the same check (1.6 eV off, no better than no change), and oxynitrides, the interface's own dipole and the other properties are unchecked.", "properties": {"barrier for holes": {"bar": "missed, with an error in a change of 0.63 eV, where 0.5 was allowed and predicting no change gives 1.03", "least_change_taken_as_resolved": "0.65 eV"}}, "failed": {"barrier for electrons": "an error in a change of 1.63 eV, against a bar of 0.50 and 1.60 for predicting no change"}}, "known_limit": "Against 12 measured cases on GaN and SiC, ten of this method's conduction edges were within about 0.8 eV, as often high as low. MgO's was about 3 eV too low, and that of an oxide of Al and Ti 1.5 eV too high. So a change in the barrier for electrons between insulators was no better than predicting none.", "caveats": ["By our own rule, a cell is partly crystallised if its cations' strongest Bragg peak is over half a perfect crystal's. Glassy ones have 0.15 to 0.4 of it, and some lie between.", "The hybrid's gaps of these glasses can miss those of real films by about 2 eV either way. Silica's is 9.9 eV against a measured 8.9 (Afanas'ev and Stesmans, 2000), and MgO's barriers on GaN are 2.3 eV for holes and 0.1 for electrons, against a measured 1.2 and 2.8 (Supardan and colleagues, 2019)."], "why_null": "On GaN, this method put the conduction edge about 3 eV too low for MgO, and 1.5 eV too high for an oxide of Al and Ti, so it gives no barrier for electrons for insulators like those.", "quench_ps": 14.1, "partly_crystallised": false, "strongest_bragg_peak_of_the_cations": 0.435, "barriers_ev": {"electrons": null, "holes": 2.54}, "r2scan_gap_at_one_k_point_ev": 2.444, "largest_force_left_ev_angstrom": 0.068, "structure_from_learned_potential": {"lattice_angstrom": [[9.228, 5.328, 0.0], [-9.228, 5.328, 0.0], [0.0, 0.0, 45.647]], "sites_fractional": [["Si", 0.9999, 0.5015, 0.5999], ["Si", 0.1666, 0.8351, 0.6011], ["Si", 0.0029, 0.0019, 0.5996], ["Si", 0.1661, 0.3351, 0.5994], ["Si", 0.3331, 0.6682, 0.6011], ["Si", 0.3349, 0.1694, 0.599], ["Si", 0.5006, 0.5048, 0.6021], ["Si", 0.6673, 0.8348, 0.6008], ["Si", 0.4988, 0.0007, 0.6011], ["Si", 0.6704, 0.3392, 0.5999], ["Si", 0.8348, 0.6695, 0.6002], ["Si", 0.8329, 0.1668, 0.6], ["C", 0.1671, 0.6684, 0.5871], ["C", 0.3332, 0.0013, 0.5866], ["C", 0.1677, 0.1693, 0.5864], ["C", 0.3334, 0.5015, 0.5872], ["C", 0.5002, 0.8348, 0.5873], ["C", 0.5014, 0.3378, 0.5871], ["C", 0.667, 0.6679, 0.587], ["C", 0.8347, 0.0012, 0.5867], ["C", 0.6664, 0.168, 0.5872], ["C", 0.8356, 0.504, 0.5862], ["C", 0.001, 0.8351, 0.5866], ["C", 0.9996, 0.3342, 0.5864], ["Si", 0.1668, 0.6671, 0.5455], ["Si", 0.3333, 0.9999, 0.5452], ["Si", 0.1668, 0.1671, 0.5448], ["Si", 0.3336, 0.5005, 0.5454], ["Si", 0.4999, 0.8335, 0.5456], ["Si", 0.5003, 0.3345, 0.5454], ["Si", 0.6664, 0.6665, 0.5455], ["Si", 0.8333, 0.9999, 0.5452], ["Si", 0.6663, 0.1666, 0.5454], ["Si", 0.8337, 0.5008, 0.545], ["Si", 0.0001, 0.8334, 0.5452], ["Si", 0.9999, 0.3335, 0.545], ["C", 0.1667, 0.5, 0.5315], ["C", 0.3333, 0.8333, 0.5315], ["C", 0.1667, 1.0, 0.5315], ["C", 0.3333, 0.3333, 0.5315], ["C", 0.5, 0.6667, 0.5315], ["C", 0.5, 0.1667, 0.5315], ["C", 0.6667, 0.5, 0.5315], ["C", 0.8333, 0.8333, 0.5315], ["C", 0.6667, 1.0, 0.5315], ["C", 0.8333, 0.3333, 0.5315], ["C", 0.0, 0.6667, 0.5315], ["C", 0.0, 0.1667, 0.5315], ["Si", 0.1667, 0.5, 0.49], ["Si", 0.3333, 0.8333, 0.49], ["Si", 0.1667, 1.0, 0.49], ["Si", 0.3333, 0.3333, 0.49], ["Si", 0.5, 0.6667, 0.49], ["Si", 0.5, 0.1667, 0.49], ["Si", 0.6667, 0.5, 0.49], ["Si", 0.8333, 0.8333, 0.49], ["Si", 0.6667, 1.0, 0.49], ["Si", 0.8333, 0.3333, 0.49], ["Si", 0.0, 0.6667, 0.49], ["Si", 0.0, 0.1667, 0.49], ["C", 0.1667, 0.6667, 0.4762], ["C", 0.3333, 0.0, 0.4762], ["C", 0.1667, 0.1667, 0.4762], ["C", 0.3333, 0.5, 0.4762], ["C", 0.5, 0.8333, 0.4762], ["C", 0.5, 0.3333, 0.4762], ["C", 0.6667, 0.6667, 0.4762], ["C", 0.8333, 0.0, 0.4762], ["C", 0.6667, 0.1667, 0.4762], ["C", 0.8333, 0.5, 0.4762], ["C", 0.0, 0.8333, 0.4762], ["C", 0.0, 0.3333, 0.4762], ["Si", 0.1667, 0.6667, 0.4349], ["Si", 0.3333, 0.0, 0.4349], ["Si", 0.1667, 0.1667, 0.4349], ["Si", 0.3333, 0.5, 0.4349], ["Si", 0.5, 0.8333, 0.4349], ["Si", 0.5, 0.3333, 0.4349], ["Si", 0.6667, 0.6667, 0.4349], ["Si", 0.8333, 0.0, 0.4349], ["Si", 0.6667, 0.1667, 0.4349], ["Si", 0.8333, 0.5, 0.4349], ["Si", 0.0, 0.8333, 0.4349], ["Si", 0.0, 0.3333, 0.4349], ["C", 1.0, 0.5, 0.4212], ["C", 0.1667, 0.8333, 0.4212], ["C", 0.0, 0.0, 0.4212], ["C", 0.1667, 0.3333, 0.4212], ["C", 0.3333, 0.6667, 0.4212], ["C", 0.3333, 0.1667, 0.4212], ["C", 0.5, 0.5, 0.4212], ["C", 0.6667, 0.8333, 0.4212], ["C", 0.5, 1.0, 0.4212], ["C", 0.6667, 0.3333, 0.4212], ["C", 0.8333, 0.6667, 0.4212], ["C", 0.8333, 0.1667, 0.4212], ["Si", 1.0, 0.5, 0.3797], ["Si", 0.1667, 0.8333, 0.3797], ["Si", 0.0, 0.0, 0.3797], ["Si", 0.1667, 0.3333, 0.3797], ["Si", 0.3333, 0.6667, 0.3797], ["Si", 0.3333, 0.1667, 0.3797], ["Si", 0.5, 0.5, 0.3797], ["Si", 0.6667, 0.8333, 0.3797], ["Si", 0.5, 1.0, 0.3797], ["Si", 0.6667, 0.3333, 0.3797], ["Si", 0.8333, 0.6667, 0.3797], ["Si", 0.8333, 0.1667, 0.3797], ["C", 0.1667, 0.6667, 0.3659], ["C", 0.3333, 0.0, 0.3659], ["C", 0.1667, 0.1667, 0.3659], ["C", 0.3333, 0.5, 0.3659], ["C", 0.5, 0.8333, 0.3659], ["C", 0.5, 0.3333, 0.3659], ["C", 0.6667, 0.6667, 0.3659], ["C", 0.8333, 0.0, 0.3659], ["C", 0.6667, 0.1667, 0.3659], ["C", 0.8333, 0.5, 0.3659], ["C", 0.0, 0.8333, 0.3659], ["C", 0.0, 0.3333, 0.3659], ["H", 0.1667, 0.6667, 0.3425], ["H", 0.3333, 0.0, 0.3425], ["H", 0.1667, 0.1667, 0.3425], ["H", 0.3333, 0.5, 0.3425], ["H", 0.5, 0.8333, 0.3425], ["H", 0.5, 0.3333, 0.3425], ["H", 0.6667, 0.6667, 0.3425], ["H", 0.8333, 0.0, 0.3425], ["H", 0.6667, 0.1667, 0.3425], ["H", 0.8333, 0.5, 0.3425], ["H", 0.0, 0.8333, 0.3425], ["H", 0.0, 0.3333, 0.3425], ["Si", 0.9993, 0.5051, 0.9993], ["Si", 0.1692, 0.8387, 0.9994], ["Si", 0.0015, 0.009, 1.0], ["Si", 0.1657, 0.3396, 0.9996], ["Si", 0.3355, 0.6671, 0.9982], ["Si", 0.3308, 0.1719, 0.0001], ["Si", 0.5004, 0.5009, 0.9991], ["Si", 0.6623, 0.8333, 0.0005], ["Si", 0.4994, 0.0024, 0.9988], ["Si", 0.6629, 0.3363, 1.0], ["Si", 0.8337, 0.6742, 0.9999], ["Si", 0.8323, 0.172, 0.0011], ["C", 0.1684, 0.6703, 0.0128], ["C", 0.3339, 0.0047, 0.013], ["C", 0.1655, 0.1721, 0.0138], ["C", 0.3344, 0.5022, 0.0131], ["C", 0.4981, 0.836, 0.0135], ["C", 0.4982, 0.3355, 0.0141], ["C", 0.6657, 0.6683, 0.0137], ["C", 0.8319, 0.0027, 0.0134], ["C", 0.6646, 0.1694, 0.0135], ["C", 0.8317, 0.5044, 0.0129], ["C", 0.0022, 0.8402, 0.0132], ["C", 0.9992, 0.3384, 0.0139], ["Si", 0.1673, 0.6673, 0.0546], ["Si", 0.3336, 0.0006, 0.0548], ["Si", 0.1665, 0.1676, 0.0552], ["Si", 0.3336, 0.5005, 0.0547], ["Si", 0.4993, 0.8336, 0.0549], ["Si", 0.4996, 0.3337, 0.0552], ["Si", 0.6662, 0.6665, 0.0551], ["Si", 0.8331, 0.0003, 0.0551], ["Si", 0.6659, 0.1669, 0.055], ["Si", 0.833, 0.5008, 0.0548], ["Si", 0.0006, 0.8346, 0.0549], ["Si", 0.0001, 0.3346, 0.0552], ["C", 0.1667, 0.5, 0.0688], ["C", 0.3333, 0.8333, 0.0688], ["C", 0.1667, 1.0, 0.0688], ["C", 0.3333, 0.3333, 0.0688], ["C", 0.5, 0.6667, 0.0688], ["C", 0.5, 0.1667, 0.0688], ["C", 0.6667, 0.5, 0.0688], ["C", 0.8333, 0.8333, 0.0688], ["C", 0.6667, 1.0, 0.0688], ["C", 0.8333, 0.3333, 0.0688], ["C", 0.0, 0.6667, 0.0688], ["C", 0.0, 0.1667, 0.0688], ["Si", 0.1667, 0.5, 0.1103], ["Si", 0.3333, 0.8333, 0.1103], ["Si", 0.1667, 1.0, 0.1103], ["Si", 0.3333, 0.3333, 0.1103], ["Si", 0.5, 0.6667, 0.1103], ["Si", 0.5, 0.1667, 0.1103], ["Si", 0.6667, 0.5, 0.1103], ["Si", 0.8333, 0.8333, 0.1103], ["Si", 0.6667, 1.0, 0.1103], ["Si", 0.8333, 0.3333, 0.1103], ["Si", 0.0, 0.6667, 0.1103], ["Si", 0.0, 0.1667, 0.1103], ["C", 0.1667, 0.6667, 0.1241], ["C", 0.3333, 0.0, 0.1241], ["C", 0.1667, 0.1667, 0.1241], ["C", 0.3333, 0.5, 0.1241], ["C", 0.5, 0.8333, 0.1241], ["C", 0.5, 0.3333, 0.1241], ["C", 0.6667, 0.6667, 0.1241], ["C", 0.8333, 0.0, 0.1241], ["C", 0.6667, 0.1667, 0.1241], ["C", 0.8333, 0.5, 0.1241], ["C", 0.0, 0.8333, 0.1241], ["C", 0.0, 0.3333, 0.1241], ["Si", 0.1667, 0.6667, 0.1655], ["Si", 0.3333, 0.0, 0.1655], ["Si", 0.1667, 0.1667, 0.1655], ["Si", 0.3333, 0.5, 0.1655], ["Si", 0.5, 0.8333, 0.1655], ["Si", 0.5, 0.3333, 0.1655], ["Si", 0.6667, 0.6667, 0.1655], ["Si", 0.8333, 0.0, 0.1655], ["Si", 0.6667, 0.1667, 0.1655], ["Si", 0.8333, 0.5, 0.1655], ["Si", 0.0, 0.8333, 0.1655], ["Si", 0.0, 0.3333, 0.1655], ["C", 1.0, 0.5, 0.1792], ["C", 0.1667, 0.8333, 0.1792], ["C", 0.0, 0.0, 0.1792], ["C", 0.1667, 0.3333, 0.1792], ["C", 0.3333, 0.6667, 0.1792], ["C", 0.3333, 0.1667, 0.1792], ["C", 0.5, 0.5, 0.1792], ["C", 0.6667, 0.8333, 0.1792], ["C", 0.5, 1.0, 0.1792], ["C", 0.6667, 0.3333, 0.1792], ["C", 0.8333, 0.6667, 0.1792], ["C", 0.8333, 0.1667, 0.1792], ["Si", 1.0, 0.5, 0.2206], ["Si", 0.1667, 0.8333, 0.2206], ["Si", 0.0, 0.0, 0.2206], ["Si", 0.1667, 0.3333, 0.2206], ["Si", 0.3333, 0.6667, 0.2206], ["Si", 0.3333, 0.1667, 0.2206], ["Si", 0.5, 0.5, 0.2206], ["Si", 0.6667, 0.8333, 0.2206], ["Si", 0.5, 1.0, 0.2206], ["Si", 0.6667, 0.3333, 0.2206], ["Si", 0.8333, 0.6667, 0.2206], ["Si", 0.8333, 0.1667, 0.2206], ["C", 0.1667, 0.6667, 0.2345], ["C", 0.3333, 0.0, 0.2345], ["C", 0.1667, 0.1667, 0.2345], ["C", 0.3333, 0.5, 0.2345], ["C", 0.5, 0.8333, 0.2345], ["C", 0.5, 0.3333, 0.2345], ["C", 0.6667, 0.6667, 0.2345], ["C", 0.8333, 0.0, 0.2345], ["C", 0.6667, 0.1667, 0.2345], ["C", 0.8333, 0.5, 0.2345], ["C", 0.0, 0.8333, 0.2345], ["C", 0.0, 0.3333, 0.2345], ["H", 0.1667, 0.6667, 0.2579], ["H", 0.3333, 0.0, 0.2579], ["H", 0.1667, 0.1667, 0.2579], ["H", 0.3333, 0.5, 0.2579], ["H", 0.5, 0.8333, 0.2579], ["H", 0.5, 0.3333, 0.2579], ["H", 0.6667, 0.6667, 0.2579], ["H", 0.8333, 0.0, 0.2579], ["H", 0.6667, 0.1667, 0.2579], ["H", 0.8333, 0.5, 0.2579], ["H", 0.0, 0.8333, 0.2579], ["H", 0.0, 0.3333, 0.2579], ["Mg", 0.3387, 0.7705, 0.7419], ["Mg", 0.7057, 0.1952, 0.8256], ["Hf", 0.2897, 0.7213, 0.8773], ["O", 0.322, 0.18, 0.9642], ["O", 0.0027, 0.0245, 0.9631], ["Hf", 0.1884, 0.1685, 0.6649], ["Mg", 0.0155, 0.7096, 0.8316], ["O", 0.455, 0.7832, 0.9067], ["Hf", 0.1017, 0.4337, 0.8364], ["O", 0.6878, 0.7459, 0.9057], ["O", 0.6809, 0.52, 0.6941], ["O", 0.1722, 0.7164, 0.9107], ["O", 0.7201, 0.7698, 0.8062], ["O", 0.5006, 0.8078, 0.7679], ["Mg", 0.0045, 0.5408, 0.7752], ["O", 0.9957, 0.5163, 0.9635], ["O", 0.3303, 0.667, 0.6371], ["O", 0.6773, 0.8375, 0.6364], ["O", 0.5155, 0.2097, 0.6939], ["O", 0.0424, 0.9091, 0.7469], ["O", 0.5008, 0.0021, 0.9625], ["Mg", 0.6663, 0.1708, 0.9438], ["O", 0.143, 0.6443, 0.8422], ["O", 0.4381, 0.43, 0.908], ["O", 0.8408, 0.1636, 0.6363], ["O", 0.9208, 0.3186, 0.9029], ["O", 0.336, 0.1739, 0.6356], ["Mg", 0.6784, 0.6779, 0.6587], ["O", 0.343, 0.1249, 0.9117], ["Mg", 0.0911, 0.2293, 0.7826], ["O", 0.0343, 0.2137, 0.7415], ["Mg", 0.8498, 0.2111, 0.7545], ["Mg", 0.5134, 0.1839, 0.6531], ["O", 0.8355, 0.8486, 0.6862], ["Mg", 0.7156, 0.5856, 0.8215], ["O", 0.0891, 0.2396, 0.8452], ["Mg", 0.3502, 0.8255, 0.9411], ["Mg", 0.2049, 0.3858, 0.722], ["O", 0.9838, 0.8462, 0.9159], ["Hf", 0.0021, 0.6724, 0.9377], ["O", 0.0918, 0.4176, 0.7929], ["Mg", 0.9263, 0.1567, 0.8754], ["O", 0.3155, 0.1909, 0.853], ["O", 0.7438, 0.7286, 0.7501], ["Hf", 0.5562, 0.6576, 0.7701], ["O", 0.7417, 0.0259, 0.8546], ["Hf", 0.9137, 0.8311, 0.7831], ["O", 0.2686, 0.5194, 0.8672], ["O", 0.8496, 0.3726, 0.6872], ["O", 0.3122, 0.3492, 0.6886], ["Hf", 0.8242, 0.8706, 0.9377], ["O", 0.6594, 0.8209, 0.9647], ["O", 0.1648, 0.8346, 0.6369], ["Hf", 0.6952, 0.328, 0.7193], ["Hf", 0.9959, 0.2405, 0.9346], ["Hf", 0.4689, 0.2957, 0.7855], ["O", 0.3599, 0.9701, 0.752], ["Mg", 0.4864, 0.423, 0.7125], ["O", 0.2556, 0.1852, 0.7863], ["Mg", 0.3213, 0.5043, 0.6591], ["O", 0.6461, 0.3251, 0.9641], ["O", 0.9993, 0.1602, 0.6818], ["O", 0.1486, 0.0078, 0.6911], ["O", 0.849, 0.6989, 0.9638], ["O", 0.5536, 0.3528, 0.746], ["Hf", 0.7944, 0.389, 0.8815], ["Mg", 0.4614, 0.0344, 0.7145], ["Mg", 0.8237, 0.7027, 0.7135], ["O", 0.1624, 0.334, 0.6365], ["O", 0.82, 0.0362, 0.9157], ["Mg", 0.4809, 0.6232, 0.9322], ["O", 0.8376, 0.544, 0.9111], ["Mg", 0.998, 0.0324, 0.7172], ["O", 0.877, 0.4082, 0.745], ["O", 0.9851, 0.6883, 0.6939], ["O", 0.9874, 0.4864, 0.6359], ["Mg", 0.3243, 0.8256, 0.6577], ["O", 0.5329, 0.4932, 0.8003], ["O", 0.893, 0.6318, 0.7952], ["O", 0.8305, 0.179, 0.965], ["O", 0.6253, 0.2799, 0.8535], ["O", 0.3864, 0.9301, 0.8638], ["O", 0.4989, 0.5223, 0.6381], ["Mg", 0.5534, 0.0254, 0.7729], ["Mg", 0.839, 0.9929, 0.658], ["Mg", 0.7765, 0.9765, 0.8157], ["O", 0.3333, 0.843, 0.6999], ["Mg", 0.6491, 0.9006, 0.8893], ["O", 0.1738, 0.8407, 0.9629], ["Mg", 0.2717, 0.3282, 0.8794], ["O", 0.6164, 0.2486, 0.9083], ["O", 0.4068, 0.5196, 0.7405], ["Mg", 0.2203, 0.985, 0.7754], ["Mg", 0.8204, 0.6927, 0.8899], ["O", 0.832, 0.6018, 0.8551], ["O", 0.8935, 0.3526, 0.8452], ["O", 0.1515, 0.3407, 0.9641], ["O", 0.3493, 0.6679, 0.9627], ["Hf", 0.4813, 0.315, 0.9353], ["Mg", 0.1452, 0.0951, 0.8276], ["O", 0.6749, 0.3479, 0.6355], ["Mg", 0.8234, 0.5088, 0.661], ["O", 0.1471, 0.4762, 0.6905], ["Hf", 0.9841, 0.3322, 0.6639], ["O", 0.8384, 0.6719, 0.6366], ["O", 0.9658, 0.0314, 0.7989], ["Mg", 0.0084, 0.8323, 0.6623], ["O", 0.1011, 0.8955, 0.8107], ["O", 0.1341, 0.6703, 0.7454], ["O", 0.1056, 0.1913, 0.9066], ["O", 0.5356, 0.1688, 0.7991], ["O", 0.5049, 0.4928, 0.9632], ["O", 0.0152, 0.0067, 0.636], ["Hf", 0.4378, 0.1314, 0.8736], ["O", 0.6572, 0.1326, 0.7335], ["Mg", 0.1604, 0.0474, 0.9326], ["Mg", 0.0259, 0.5442, 0.7125], ["Mg", 0.1519, 0.8437, 0.7183], ["O", 0.4867, 0.0011, 0.6371], ["O", 0.7504, 0.1107, 0.791]]}, "structure_after_r2scan": {"lattice_angstrom": [[9.228, 5.328, 0.0], [-9.228, 5.328, 0.0], [0.0, 0.0, 45.647]], "sites_fractional": [["Si", 0.9997, 0.4985, 0.6001], ["Si", 0.1665, 0.8323, 0.6011], ["Si", 0.0022, 0.9986, 0.5995], ["Si", 0.1659, 0.3322, 0.5993], ["Si", 0.3328, 0.6651, 0.6014], ["Si", 0.3348, 0.1668, 0.5991], ["Si", 0.5001, 0.5018, 0.602], ["Si", 0.6669, 0.8315, 0.6012], ["Si", 0.4987, 0.9985, 0.6013], ["Si", 0.6699, 0.3365, 0.6001], ["Si", 0.8348, 0.6665, 0.6002], ["Si", 0.8321, 0.1635, 0.6002], ["C", 0.1669, 0.6658, 0.5872], ["C", 0.333, 0.9991, 0.5866], ["C", 0.1674, 0.1666, 0.5864], ["C", 0.333, 0.4991, 0.5871], ["C", 0.5002, 0.8324, 0.5876], ["C", 0.5011, 0.3353, 0.5871], ["C", 0.667, 0.6655, 0.5871], ["C", 0.834, 0.9983, 0.5868], ["C", 0.6663, 0.1659, 0.5873], ["C", 0.8354, 0.5013, 0.5863], ["C", 0.0008, 0.8324, 0.5866], ["C", 0.9992, 0.3314, 0.5865], ["Si", 0.1668, 0.6666, 0.5456], ["Si", 0.3333, 0.9995, 0.5453], ["Si", 0.1667, 0.1666, 0.5449], ["Si", 0.3335, 0.5, 0.5455], ["Si", 0.4999, 0.8332, 0.5458], ["Si", 0.5003, 0.3341, 0.5455], ["Si", 0.6665, 0.6661, 0.5456], ["Si", 0.8331, 0.9993, 0.5453], ["Si", 0.6663, 0.1661, 0.5455], ["Si", 0.8337, 0.5004, 0.5451], ["Si", 0.0, 0.8329, 0.5452], ["Si", 0.9997, 0.333, 0.5451], ["C", 0.1667, 0.5, 0.5315], ["C", 0.3333, 0.8333, 0.5315], ["C", 0.1667, 1.0, 0.5315], ["C", 0.3333, 0.3333, 0.5315], ["C", 0.5, 0.6667, 0.5315], ["C", 0.5, 0.1667, 0.5315], ["C", 0.6667, 0.5, 0.5315], ["C", 0.8333, 0.8333, 0.5315], ["C", 0.6667, 1.0, 0.5315], ["C", 0.8333, 0.3333, 0.5315], ["C", 0.0, 0.6667, 0.5315], ["C", 0.0, 0.1667, 0.5315], ["Si", 0.1667, 0.5, 0.49], ["Si", 0.3333, 0.8333, 0.49], ["Si", 0.1667, 1.0, 0.49], ["Si", 0.3333, 0.3333, 0.49], ["Si", 0.5, 0.6667, 0.49], ["Si", 0.5, 0.1667, 0.49], ["Si", 0.6667, 0.5, 0.49], ["Si", 0.8333, 0.8333, 0.49], ["Si", 0.6667, 1.0, 0.49], ["Si", 0.8333, 0.3333, 0.49], ["Si", 0.0, 0.6667, 0.49], ["Si", 0.0, 0.1667, 0.49], ["C", 0.1667, 0.6667, 0.4762], ["C", 0.3333, 0.0, 0.4762], ["C", 0.1667, 0.1667, 0.4762], ["C", 0.3333, 0.5, 0.4762], ["C", 0.5, 0.8333, 0.4762], ["C", 0.5, 0.3333, 0.4762], ["C", 0.6667, 0.6667, 0.4762], ["C", 0.8333, 0.0, 0.4762], ["C", 0.6667, 0.1667, 0.4762], ["C", 0.8333, 0.5, 0.4762], ["C", 0.0, 0.8333, 0.4762], ["C", 0.0, 0.3333, 0.4762], ["Si", 0.1667, 0.6667, 0.4349], ["Si", 0.3333, 0.0, 0.4349], ["Si", 0.1667, 0.1667, 0.4349], ["Si", 0.3333, 0.5, 0.4349], ["Si", 0.5, 0.8333, 0.4349], ["Si", 0.5, 0.3333, 0.4349], ["Si", 0.6667, 0.6667, 0.4349], ["Si", 0.8333, 0.0, 0.4349], ["Si", 0.6667, 0.1667, 0.4349], ["Si", 0.8333, 0.5, 0.4349], ["Si", 0.0, 0.8333, 0.4349], ["Si", 0.0, 0.3333, 0.4349], ["C", 1.0, 0.5, 0.4212], ["C", 0.1667, 0.8333, 0.4212], ["C", 0.0, 0.0, 0.4212], ["C", 0.1667, 0.3333, 0.4212], ["C", 0.3333, 0.6667, 0.4212], ["C", 0.3333, 0.1667, 0.4212], ["C", 0.5, 0.5, 0.4212], ["C", 0.6667, 0.8333, 0.4212], ["C", 0.5, 1.0, 0.4212], ["C", 0.6667, 0.3333, 0.4212], ["C", 0.8333, 0.6667, 0.4212], ["C", 0.8333, 0.1667, 0.4212], ["Si", 1.0, 0.5, 0.3797], ["Si", 0.1667, 0.8333, 0.3797], ["Si", 0.0, 0.0, 0.3797], ["Si", 0.1667, 0.3333, 0.3797], ["Si", 0.3333, 0.6667, 0.3797], ["Si", 0.3333, 0.1667, 0.3797], ["Si", 0.5, 0.5, 0.3797], ["Si", 0.6667, 0.8333, 0.3797], ["Si", 0.5, 1.0, 0.3797], ["Si", 0.6667, 0.3333, 0.3797], ["Si", 0.8333, 0.6667, 0.3797], ["Si", 0.8333, 0.1667, 0.3797], ["C", 0.1667, 0.6667, 0.3659], ["C", 0.3333, 0.0, 0.3659], ["C", 0.1667, 0.1667, 0.3659], ["C", 0.3333, 0.5, 0.3659], ["C", 0.5, 0.8333, 0.3659], ["C", 0.5, 0.3333, 0.3659], ["C", 0.6667, 0.6667, 0.3659], ["C", 0.8333, 0.0, 0.3659], ["C", 0.6667, 0.1667, 0.3659], ["C", 0.8333, 0.5, 0.3659], ["C", 0.0, 0.8333, 0.3659], ["C", 0.0, 0.3333, 0.3659], ["H", 0.1667, 0.6667, 0.3425], ["H", 0.3333, 0.0, 0.3425], ["H", 0.1667, 0.1667, 0.3425], ["H", 0.3333, 0.5, 0.3425], ["H", 0.5, 0.8333, 0.3425], ["H", 0.5, 0.3333, 0.3425], ["H", 0.6667, 0.6667, 0.3425], ["H", 0.8333, 0.0, 0.3425], ["H", 0.6667, 0.1667, 0.3425], ["H", 0.8333, 0.5, 0.3425], ["H", 0.0, 0.8333, 0.3425], ["H", 0.0, 0.3333, 0.3425], ["Si", 0.9993, 0.5011, 0.9999], ["Si", 0.169, 0.8347, 0.9995], ["Si", 0.0007, 0.005, 1.0], ["Si", 0.1653, 0.3354, 0.9997], ["Si", 0.3354, 0.6635, 0.9984], ["Si", 0.3303, 0.1677, 0.0003], ["Si", 0.5, 0.4969, 0.9992], ["Si", 0.6628, 0.8301, 0.0006], ["Si", 0.4991, 0.9984, 0.999], ["Si", 0.6628, 0.3326, 0.0003], ["Si", 0.8337, 0.6695, 0.0001], ["Si", 0.8323, 0.1681, 0.0012], ["C", 0.1684, 0.6672, 0.0129], ["C", 0.3336, 0.0012, 0.013], ["C", 0.1651, 0.1684, 0.0138], ["C", 0.334, 0.4987, 0.0131], ["C", 0.4984, 0.8327, 0.0135], ["C", 0.4979, 0.3321, 0.0142], ["C", 0.6657, 0.665, 0.0137], ["C", 0.8319, 0.9996, 0.0135], ["C", 0.6648, 0.1662, 0.0136], ["C", 0.8315, 0.5008, 0.0132], ["C", 0.002, 0.8369, 0.013], ["C", 0.9992, 0.3349, 0.014], ["Si", 0.1674, 0.6668, 0.0546], ["Si", 0.3335, 1.0, 0.0548], ["Si", 0.1663, 0.167, 0.0551], ["Si", 0.3335, 0.4997, 0.0547], ["Si", 0.4994, 0.8331, 0.0548], ["Si", 0.4994, 0.3331, 0.0552], ["Si", 0.6661, 0.6657, 0.055], ["Si", 0.8331, 0.9997, 0.0551], ["Si", 0.6659, 0.1662, 0.055], ["Si", 0.8327, 0.5, 0.0549], ["Si", 0.0007, 0.8342, 0.0548], ["Si", 0.0001, 0.3339, 0.0552], ["C", 0.1667, 0.5, 0.0688], ["C", 0.3333, 0.8333, 0.0688], ["C", 0.1667, 1.0, 0.0688], ["C", 0.3333, 0.3333, 0.0688], ["C", 0.5, 0.6667, 0.0688], ["C", 0.5, 0.1667, 0.0688], ["C", 0.6667, 0.5, 0.0688], ["C", 0.8333, 0.8333, 0.0688], ["C", 0.6667, 1.0, 0.0688], ["C", 0.8333, 0.3333, 0.0688], ["C", 0.0, 0.6667, 0.0688], ["C", 0.0, 0.1667, 0.0688], ["Si", 0.1667, 0.5, 0.1103], ["Si", 0.3333, 0.8333, 0.1103], ["Si", 0.1667, 1.0, 0.1103], ["Si", 0.3333, 0.3333, 0.1103], ["Si", 0.5, 0.6667, 0.1103], ["Si", 0.5, 0.1667, 0.1103], ["Si", 0.6667, 0.5, 0.1103], ["Si", 0.8333, 0.8333, 0.1103], ["Si", 0.6667, 1.0, 0.1103], ["Si", 0.8333, 0.3333, 0.1103], ["Si", 0.0, 0.6667, 0.1103], ["Si", 0.0, 0.1667, 0.1103], ["C", 0.1667, 0.6667, 0.1241], ["C", 0.3333, 0.0, 0.1241], ["C", 0.1667, 0.1667, 0.1241], ["C", 0.3333, 0.5, 0.1241], ["C", 0.5, 0.8333, 0.1241], ["C", 0.5, 0.3333, 0.1241], ["C", 0.6667, 0.6667, 0.1241], ["C", 0.8333, 0.0, 0.1241], ["C", 0.6667, 0.1667, 0.1241], ["C", 0.8333, 0.5, 0.1241], ["C", 0.0, 0.8333, 0.1241], ["C", 0.0, 0.3333, 0.1241], ["Si", 0.1667, 0.6667, 0.1655], ["Si", 0.3333, 0.0, 0.1655], ["Si", 0.1667, 0.1667, 0.1655], ["Si", 0.3333, 0.5, 0.1655], ["Si", 0.5, 0.8333, 0.1655], ["Si", 0.5, 0.3333, 0.1655], ["Si", 0.6667, 0.6667, 0.1655], ["Si", 0.8333, 0.0, 0.1655], ["Si", 0.6667, 0.1667, 0.1655], ["Si", 0.8333, 0.5, 0.1655], ["Si", 0.0, 0.8333, 0.1655], ["Si", 0.0, 0.3333, 0.1655], ["C", 1.0, 0.5, 0.1792], ["C", 0.1667, 0.8333, 0.1792], ["C", 0.0, 0.0, 0.1792], ["C", 0.1667, 0.3333, 0.1792], ["C", 0.3333, 0.6667, 0.1792], ["C", 0.3333, 0.1667, 0.1792], ["C", 0.5, 0.5, 0.1792], ["C", 0.6667, 0.8333, 0.1792], ["C", 0.5, 1.0, 0.1792], ["C", 0.6667, 0.3333, 0.1792], ["C", 0.8333, 0.6667, 0.1792], ["C", 0.8333, 0.1667, 0.1792], ["Si", 1.0, 0.5, 0.2206], ["Si", 0.1667, 0.8333, 0.2206], ["Si", 0.0, 0.0, 0.2206], ["Si", 0.1667, 0.3333, 0.2206], ["Si", 0.3333, 0.6667, 0.2206], ["Si", 0.3333, 0.1667, 0.2206], ["Si", 0.5, 0.5, 0.2206], ["Si", 0.6667, 0.8333, 0.2206], ["Si", 0.5, 1.0, 0.2206], ["Si", 0.6667, 0.3333, 0.2206], ["Si", 0.8333, 0.6667, 0.2206], ["Si", 0.8333, 0.1667, 0.2206], ["C", 0.1667, 0.6667, 0.2345], ["C", 0.3333, 0.0, 0.2345], ["C", 0.1667, 0.1667, 0.2345], ["C", 0.3333, 0.5, 0.2345], ["C", 0.5, 0.8333, 0.2345], ["C", 0.5, 0.3333, 0.2345], ["C", 0.6667, 0.6667, 0.2345], ["C", 0.8333, 0.0, 0.2345], ["C", 0.6667, 0.1667, 0.2345], ["C", 0.8333, 0.5, 0.2345], ["C", 0.0, 0.8333, 0.2345], ["C", 0.0, 0.3333, 0.2345], ["H", 0.1667, 0.6667, 0.2579], ["H", 0.3333, 0.0, 0.2579], ["H", 0.1667, 0.1667, 0.2579], ["H", 0.3333, 0.5, 0.2579], ["H", 0.5, 0.8333, 0.2579], ["H", 0.5, 0.3333, 0.2579], ["H", 0.6667, 0.6667, 0.2579], ["H", 0.8333, 0.0, 0.2579], ["H", 0.6667, 0.1667, 0.2579], ["H", 0.8333, 0.5, 0.2579], ["H", 0.0, 0.8333, 0.2579], ["H", 0.0, 0.3333, 0.2579], ["Mg", 0.3411, 0.7602, 0.7419], ["Mg", 0.7123, 0.18, 0.8261], ["Hf", 0.2914, 0.7049, 0.8774], ["O", 0.3206, 0.1721, 0.9644], ["O", 0.9997, 0.0179, 0.9627], ["Hf", 0.1855, 0.159, 0.6645], ["Mg", 0.0184, 0.6924, 0.8314], ["O", 0.4567, 0.7665, 0.9065], ["Hf", 0.1058, 0.4179, 0.8361], ["O", 0.6886, 0.7273, 0.9061], ["O", 0.6802, 0.514, 0.6928], ["O", 0.1744, 0.7013, 0.9108], ["O", 0.7229, 0.7534, 0.806], ["O", 0.5023, 0.7909, 0.7678], ["Mg", 0.0097, 0.5273, 0.775], ["O", 0.9963, 0.5103, 0.9642], ["O", 0.3288, 0.6609, 0.6374], ["O", 0.6777, 0.8308, 0.6369], ["O", 0.5142, 0.2031, 0.6947], ["O", 0.045, 0.894, 0.7465], ["O", 0.5006, 0.9963, 0.9627], ["Mg", 0.6677, 0.1644, 0.9446], ["O", 0.1488, 0.6294, 0.8414], ["O", 0.4373, 0.4164, 0.908], ["O", 0.8399, 0.1578, 0.6364], ["O", 0.9187, 0.2991, 0.9038], ["O", 0.336, 0.1706, 0.6356], ["Mg", 0.6772, 0.6676, 0.6588], ["O", 0.3458, 0.1097, 0.9123], ["Mg", 0.0946, 0.212, 0.7824], ["O", 0.0366, 0.1971, 0.7414], ["Mg", 0.8548, 0.1974, 0.7547], ["Mg", 0.513, 0.1815, 0.6535], ["O", 0.8391, 0.8439, 0.6869], ["Mg", 0.7183, 0.5693, 0.8214], ["O", 0.0919, 0.2228, 0.8447], ["Mg", 0.3539, 0.8195, 0.9408], ["Mg", 0.2061, 0.3723, 0.7219], ["O", 0.9869, 0.8343, 0.9156], ["Hf", 0.0062, 0.6627, 0.9378], ["O", 0.0936, 0.4006, 0.7924], ["Mg", 0.93, 0.1416, 0.8756], ["O", 0.3202, 0.176, 0.853], ["O", 0.7454, 0.713, 0.7499], ["Hf", 0.558, 0.6404, 0.7699], ["O", 0.7453, 0.0092, 0.8545], ["Hf", 0.9149, 0.8137, 0.7827], ["O", 0.2696, 0.5024, 0.8672], ["O", 0.8505, 0.3639, 0.687], ["O", 0.311, 0.3372, 0.6884], ["Hf", 0.8227, 0.8516, 0.9381], ["O", 0.6627, 0.8177, 0.9648], ["O", 0.1654, 0.8307, 0.6369], ["Hf", 0.7, 0.314, 0.7196], ["Hf", 0.9958, 0.2188, 0.9353], ["Hf", 0.4731, 0.2808, 0.7854], ["O", 0.366, 0.9593, 0.7529], ["Mg", 0.4867, 0.4007, 0.7113], ["O", 0.2599, 0.1692, 0.7861], ["Mg", 0.3212, 0.4973, 0.6591], ["O", 0.646, 0.3187, 0.9644], ["O", 0.9982, 0.1528, 0.6818], ["O", 0.1503, 0.999, 0.6907], ["O", 0.85, 0.6898, 0.9639], ["O", 0.5615, 0.3422, 0.7463], ["Hf", 0.7981, 0.3731, 0.8824], ["Mg", 0.4604, 0.0255, 0.7149], ["Mg", 0.8229, 0.6913, 0.7129], ["O", 0.1622, 0.3284, 0.6364], ["O", 0.8226, 0.0176, 0.9155], ["Mg", 0.4771, 0.6082, 0.932], ["O", 0.8432, 0.5316, 0.911], ["Mg", 0.9967, 0.0171, 0.7166], ["O", 0.8813, 0.3939, 0.745], ["O", 0.9846, 0.6768, 0.6934], ["O", 0.9877, 0.4817, 0.6361], ["Mg", 0.3257, 0.822, 0.6573], ["O", 0.5345, 0.4765, 0.8005], ["O", 0.8955, 0.6147, 0.7948], ["O", 0.8306, 0.1711, 0.9651], ["O", 0.6305, 0.2623, 0.854], ["O", 0.3892, 0.916, 0.8647], ["O", 0.4977, 0.5163, 0.638], ["Mg", 0.5587, 0.0119, 0.773], ["Mg", 0.8385, 0.9864, 0.6581], ["Mg", 0.7808, 0.9605, 0.8156], ["O", 0.3347, 0.8351, 0.6998], ["Mg", 0.6526, 0.8844, 0.8895], ["O", 0.1733, 0.8345, 0.9628], ["Mg", 0.2734, 0.312, 0.8793], ["O", 0.618, 0.2379, 0.9088], ["O", 0.4087, 0.4993, 0.7408], ["Mg", 0.2209, 0.9688, 0.7753], ["Mg", 0.8252, 0.6795, 0.8898], ["O", 0.8367, 0.5893, 0.8548], ["O", 0.8996, 0.3367, 0.8462], ["O", 0.1504, 0.3318, 0.964], ["O", 0.3487, 0.6625, 0.963], ["Hf", 0.4807, 0.3041, 0.9359], ["Mg", 0.15, 0.0795, 0.8275], ["O", 0.674, 0.3442, 0.6357], ["Mg", 0.8254, 0.5026, 0.6608], ["O", 0.1484, 0.4657, 0.6907], ["Hf", 0.9859, 0.3256, 0.6632], ["O", 0.8393, 0.6673, 0.6367], ["O", 0.9689, 0.0142, 0.7983], ["Mg", 0.0081, 0.8252, 0.6618], ["O", 0.1027, 0.8786, 0.8107], ["O", 0.1363, 0.6589, 0.7449], ["O", 0.1085, 0.176, 0.9064], ["O", 0.5445, 0.1588, 0.7992], ["O", 0.5044, 0.4852, 0.9633], ["O", 0.0135, 0.0005, 0.636], ["Hf", 0.4415, 0.1174, 0.8743], ["O", 0.6601, 0.1185, 0.733], ["Mg", 0.161, 0.0338, 0.9324], ["Mg", 0.0275, 0.533, 0.7122], ["Mg", 0.1506, 0.8298, 0.7174], ["O", 0.487, 0.9991, 0.6373], ["O", 0.7549, 0.0953, 0.7909]]}, "definitions": "The barrier for holes is the channel's valence edge less the insulator's, and that for electrons is the insulator's conduction edge less the channel's. By our own rule, the glass's valence edge passes over one filled level for every 20 anions, which in oxides usually puts it 0.2 to 0.7 eV under the highest, and with nitrogen can put it further. Its conduction edge passes over up to as many empty levels that are spread over fewer than ten atoms.", "run_times": ["r²SCAN and HSE06 on the channel's crystal (8 atoms): 8 s on 16 vCPUs (Intel Xeon).", "melt, quench and vibrations of the glass with PET-MAD, 6 runs (115 atoms): 2,476 to 5,601 s each on 4 vCPUs (AMD EPYC).", "r²SCAN relaxation of the glass in the DFT code, 6 runs (115 atoms): 113 to 581 s each on 16 vCPUs (AMD EPYC, Intel Xeon).", "levels of the glass in the DFT code, once with HSE06 and twice with dielectric-dependent PBE0, 6 runs (115 atoms): 352 to 670 s each on 16 vCPUs (AMD EPYC, Intel Xeon).", "melt and quench of the insulator on the channel with PET-MAD, 10 runs (288 atoms): 747 to 1,734 s each on 16 vCPUs (AMD EPYC, Intel Xeon).", "r²SCAN relaxation of the stack in the DFT code, 10 runs (384 atoms): 267 to 905 s each on 16 vCPUs (Intel Xeon)."]}